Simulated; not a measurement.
{"film": "amorphous In–Mg oxide (In:Mg = 5:1)", "defect": "one H in an oxygen vacancy", "series": "Single H atoms in oxygen vacancies in amorphous In–Mg oxide (In:Mg = 5:1), from site to site", "method": "Plane-wave PAW DFT in our DFT code, at the one k-point (¼, ¼, ¼) and at the film's own fixed lattice. r²SCAN found the structures, with the middle of a smooth cutoff at 330 eV in the searches and then at 540 eV. HSE06, DD-PBE0 and HISS are single points at those structures, at 510 eV. DD-PBE0 has 1/ε∞ = 0.254 of exact exchange, by the film's calculated ε∞, and HISS is a double range-separated hybrid. An even number of electrons was relaxed without spin, and then tested for a lower magnetic state in r²SCAN, but in the hybrids only at saddles with a narrow gap. \"HSE06, relaxed\" is no single point, but has each structure converged again in HSE06. At each charge DFT relaxed starting structures about the site, and for a full shell that stayed there a learned potential proposed more. The lowest form at the site was taken, which needn't be the lowest in the cell. Where hops were searched, it then settled, step by step, into any lower minimum that it reaches with its electrons kept, either over less than 0.2 eV or, if that minimum is no hop away, by a way no higher than its lowest hop. Values are for the settled form unless they say otherwise. Only forms with the H on metal were searched, and a hydroxyl beside trapped electrons may lie lower, as one did by 1.1 eV in r²SCAN in a cell of amorphous SnO₂. Further electrons count as the defect's if a metal within 4.2 Å of the H has a good share of them, so their trap may be a new bond beside it. Some starts at −1 moved metals, an O or the H by 1 to 3 Å to make room for one, and how fast such a form arises is unknown. The learned potential followed up only the first round of those starts, and only where that gave a new or lower form. A formation energy has the Fermi level at the conduction edge, counts O from ½O₂ and H from ½H₂ at rest, and has Kumagai and Oba's correction for a charge's images. A level (q/q′) is the Fermi level at which those charges tie. Levels are counted from the same method's conduction edge in the perfect cell, with its atoms at rest, so a negative one is in the gap and a positive one in the band. That edge is at Γ, from a 2×2×2 mesh. Electrons that spread over more than a quarter of the atoms are the band's, and give no value. Atoms' shares and charges, lengths and harmonic wavenumbers are r²SCAN's. A free energy adds the ideal gas and three modes for each atom that comes or goes, and no other change in the film's vibrations or edges. To see whether the glass itself had relaxed, each full shell's form was undone, with any missing O put back in the best of up to 25 holes. A form one hop away wasn't, and may include such a gain. It's the end of one of the lowest few hops, and others may end lower. A metal counts as bonded to O and to H within 2.65 and 2.45 Å for In and 2.65 and 2.45 Å for Mg. A bond to O is broken or made if it passes that by 0.15 Å on both sides. Coordinates are in Å from the O, the vacant site, the H or the middle of two H.", "film's_making": "The film is modelled by 6 cubic and periodic cells of 145 atoms, with no surface and no hydrogen of their own. They're fully oxidised (In at +3, Mg at +2), so no cation dopes them, and they have no carriers. A learned potential cooled each from a melt, at 30 K/ps from 1,900 to 700 K, at no pressure. Its cations began mixed at random, and cells so small can't show whether they would separate. 2 more of this film's cells were dropped for beginning to crystallise. r²SCAN relaxed the cells to zero pressure, though a cube keeps a shear stress, mostly of 1 to 2 GPa, and aged them: it put a vacancy (neutral, and +2) or a proton at each O, or a hydride beside each metal atom, relaxed, undid that and relaxed again, and kept forms that were over 0.04 eV lower with no O–O or metal–metal bond. A wider search can still find lower ones. A sputtered or ALD film isn't made so, and its structure may differ.", "known_errors": "A random sample of defects was repeated, across some tens of amorphous oxides of In or Sn with various other cations. At the same structures, 34 r²SCAN levels differed in VASP by 0.03 eV, and 70 formation energies by 0.05 (root mean squares; 2 and 4% of the gap). From each method's conduction edge, 136 levels lay on average 0.53 eV higher in r²SCAN than in the RPA with G₀W₀'s edge, and 0.38 higher in HSE06 (20 and 14% of G₀W₀'s gap). DD-PBE0's and HISS's differed from the RPA's by 2 and 4% of it (root mean squares), though their gaps are 19 and 23% wider. None of those was a one-electron level, or that of a hydroxyl's own search. The following tests are of the same methods in amorphous In–Ga–Zn oxides, and not in this film. At 34 sites r²SCAN's search was repeated with twice the effort and another seed. Of their 60 forms, 49 kept their energy within 0.05 eV. Seven came out lower, by up to 0.4 eV (about 30% of r²SCAN's gap), and four higher, by up to 0.75. Forms in five compositions were relaxed again in cells eight times as large, in r²SCAN at the lower cutoff and with no new search. Some bare vacancies then gave their electrons to the band, and fell by 0.4 to 1.5 eV (30% of r²SCAN's gap or more), so the small cell can hold forms that a film wouldn't. They were all three neutral ones whose filled level lay within 0.3 eV of the conduction edge, three of 13 from there to 0.7, and seven of nine at +1 within 0.6, but none of 13 deeper forms. With electrons kept at the defect, 39 levels moved by 0.05 eV (root mean square; 4% of that gap), and 81 formation energies by 0.06, but 20 others, in which more than five atoms move over 0.5 Å, by 0.18 (15%). Those tests were made before starts that rearrange the film were added at −1. With about twice the starts, that form's energy then stayed within 0.05 eV at 11 of 16 sites, fell at two, by up to 0.7 eV (about half of r²SCAN's gap), and rose at three, by up to 0.5. In cells eight times as large, 20 forms with two electrons trapped beside one H were relaxed again too. Five of the nine whose filled level lay over r²SCAN's conduction edge or within 0.3 eV of it gave them to the band, but none of 11 deeper ones. With their electrons kept, their levels moved by 0.05 eV (root mean square; 3% of r²SCAN's gap).", "lab_check": "Nothing that this method gives for defects in this film has been checked against measurements. Against six measured amorphous oxides with Sn or Mg, HSE06's gaps were on average 31% too narrow, and HISS's and DD-PBE0's 12 and 15% off (root mean squares). What follows is of the same method in oxides of In, Ga and Zn alone. We found no measured thermodynamic level or formation energy of this defect in an amorphous film, so those and their trends with composition are unchecked. In crystalline ZnO, r²SCAN makes H on an O site a shallow donor, as is observed. Five of hydrogen's harmonic wavenumbers in crystalline ZnO and In₂O₃ were 5.3% from measured ones in r²SCAN (root mean square, with the stretches' anharmonicity taken out), which just misses our bar of 5%. This defect's two were 8% low and 5% high. HSE06's gap of amorphous InGaZnO₄ is 21% under measured ones, and DD-PBE0's and HISS's are 8 to 9% over.", "cell": {"atoms": "In50 Mg10 O85", "side_Å": 12.32, "film's_density_g/cm³": 6.47}, "site": "cell 3, site 134 (In3Mg), an O that was chosen at random, apart from its cell's others", "that_O_in_the_perfect_film": {"its_metals_(and_how_many_O_each_has)": "In at 2.12 Å (6 O), Mg at 2.18 Å (6 O), In at 2.27 Å (6 O), In at 2.28 Å (6 O)", "Bader_charge_e": -1.35, "electron's_potential_energy_over_the_mean_at_O_eV": 0.57, "atoms_within_3.5_Å_xyz": "O 0.00 0.00 0.00; In -0.71 1.55 1.26; Mg 1.33 -0.02 -1.72; In -1.88 -0.15 -1.26; In 0.25 -1.10 1.98; O -1.95 -0.54 1.80; O -0.25 -1.08 -2.47; O -1.88 1.92 -0.61; In 0.10 -2.69 -1.03; O 2.10 -1.75 -0.96; O 0.60 0.83 2.85; O -2.11 -2.15 -0.75; O 0.78 3.00 0.35; O -0.09 -2.93 1.11; O 2.90 1.00 -0.91; O 2.39 -1.03 1.91; O 0.83 1.86 -2.72; In -0.32 3.06 -1.54"}, "cell's_gap_eV": {"r²SCAN": 1.24, "HSE06": 2.15, "DD-PBE0": 2.88, "HISS": 3.07, "HSE06, relaxed": 2.15}, "calculated_static_permittivity_in_the_correction": 14.6, "charges": [{"charge": "+1", "starting_structures": "25", "hydrogen_is": "H on metal", "hydrogen": [{"nearest_O_Å": 2.608, "its_metals": "In at 1.90 Å (5 O), In at 2.43 Å (5 O)", "Bader_charge_e": -0.51}], "from_the_chosen_site_Å": 0.27, "film's_change": {"furthest_move": "In by 0.30 Å"}, "atoms_within_3.5_Å_xyz": "H 0.00 0.00 0.00; In -0.78 1.36 1.07; In 0.13 -1.33 2.03; Mg 1.34 -0.15 -2.16; O -1.98 -0.65 1.57; O -1.95 1.68 -0.83; In -2.16 -0.29 -1.61; O 0.49 0.68 2.68; O -0.40 -1.08 -2.58; O 0.67 2.84 0.12; O 1.95 -1.83 -1.20; O 2.24 -1.18 1.71; In -0.02 -2.81 -1.23; O 2.75 0.87 -1.14; O -0.19 -3.02 0.90; O -2.22 -2.24 -0.94; In -0.43 2.91 -1.76", "H's_wavenumbers_cm⁻¹": [1258, 714, 691], "formation_energy_eV": {"r²SCAN": 2.52, "HSE06": 2.38, "DD-PBE0": 2.7, "HISS": 2.94, "HSE06, relaxed": 2.42}, "of_which_the_images'_correction_in_r²SCAN_eV": 0.1, "to_add_for_a_free_energy_eV": {"note": "Those two gases can't be in equilibrium together. In H₂, water sets a far lower potential for O, which wasn't calculated."}}, {"charge": "0", "starting_structures": "7, of which 5 gave electrons to the conduction band", "hydrogen_is": "H on metal", "hydrogen": [{"nearest_O_Å": 2.602, "its_metals": "In at 1.89 Å (5 O), Mg at 2.27 Å (5 O)", "Bader_charge_e": -0.54}], "trapped_electrons": {"of_the_highest_filled_level": "In with 4 O has 13% (and gains 0.31 e), In with 5 O has 12% (and gains 0.26 e), In with 5 O has 8% (and gains 0.18 e)", "closest_of_those_metals": "In–In at 3.25 Å, against 3.21 in the perfect film"}, "from_the_chosen_site_Å": 0.51, "film's_change": {"furthest_move": "O by 3.17 Å", "move_over_0.5_Å": "3 O", "bonds_broken": "4 In–O and 1 Mg–O", "bonds_made": "5 In–O"}, "trapped_electrons'_Kohn–Sham_level_eV": {"r²SCAN": -0.2, "HSE06": -0.6, "DD-PBE0": -1.27, "HISS": -1.08, "HSE06, relaxed": -0.6}, "formation_energy_eV": {"r²SCAN": 6.64, "HSE06": 6.37, "DD-PBE0": 6.39, "HISS": 6.79, "HSE06, relaxed": 6.38}}, {"charge": "−1", "starting_structures": "98, of which 81 gave electrons to the conduction band and 1 trapped their charge elsewhere in the film", "hydrogen_is": "H on metal", "hydrogen": [{"nearest_O_Å": 2.547, "its_metals": "In at 1.91 Å (5 O), Mg at 2.32 Å (5 O), In at 2.40 Å (4 O)", "Bader_charge_e": -0.56}], "trapped_electrons": {"of_the_highest_filled_level": "In with 4 O has 18% (and gains 0.67 e), In with 5 O has 15% (and gains 0.51 e)", "closest_of_those_metals": "In–In at 2.83 Å, against 3.40 in the perfect film"}, "from_the_chosen_site_Å": 0.41, "film's_change": {"furthest_move": "O by 2.15 Å", "move_over_0.5_Å": "6 O, 1 Mg and 2 In", "bonds_broken": "5 In–O and 2 Mg–O", "bonds_made": "2 In–O and 3 Mg–O"}, "atoms_within_3.5_Å_xyz": "H 0.00 0.00 0.00; In -0.86 1.11 1.30; Mg 1.29 -0.43 -1.88; In 0.33 -1.73 1.63; O -1.99 1.47 -0.61; In -2.17 -0.52 -1.41; O -0.44 -1.35 -2.33; O 0.42 0.21 2.72; O 0.68 2.66 0.39; O -2.13 -0.81 1.70; O 2.76 0.68 -0.96; O 2.10 -2.05 -1.02; In -0.43 2.71 -1.46; In -0.01 -3.00 -0.88; O 0.69 1.57 -2.73; O 2.45 -1.38 1.78; O -2.32 -2.46 -0.67", "H's_wavenumbers_cm⁻¹": [1263, 738, 682], "trapped_electrons'_Kohn–Sham_level_eV": {"r²SCAN": 0.1, "HSE06": -0.4, "DD-PBE0": -1.08, "HISS": -0.92, "HSE06, relaxed": -0.56}, "formation_energy_eV": {"r²SCAN": 5.92, "HSE06": 5.39, "DD-PBE0": 5.09, "HISS": 5.28, "HSE06, relaxed": 5.32}, "of_which_the_images'_correction_in_r²SCAN_eV": 0.1, "to_add_for_a_free_energy_eV": {"note": "Those two gases can't be in equilibrium together. In H₂, water sets a far lower potential for O, which wasn't calculated."}}], "level_(+1/−1)_from_the_conduction_edge_eV": {"r²SCAN": 1.7, "HSE06": 1.51, "DD-PBE0": 1.2, "HISS": 1.17, "HSE06, relaxed": 1.45}, "stable_charge_at_the_conduction_edge,_before_any_hop": {"r²SCAN": "+1", "HSE06": "+1", "DD-PBE0": "+1", "HISS": "+1", "HSE06, relaxed": "+1"}, "those_methods_agree_on_it": true, "formation_energy_of_this_site's_vacancy_with_no_H,_before_any_settling_elsewhere,_by_charge_eV": {"+2": {"r²SCAN": 1.99, "HSE06": 1.77, "DD-PBE0": 2.42, "HISS": 2.55, "HSE06, relaxed": 1.88}, "0": {"r²SCAN": 3.67, "HSE06": 3.37, "DD-PBE0": 3.41, "HISS": 3.85, "HSE06, relaxed": 3.34}}, "energy_of_filling_it_from_H₂,_for_each_H,_with_electrons_at_the_conduction_edge_eV": {"from charge 0 to +1": {"r²SCAN": -1.15, "HSE06": -0.99, "DD-PBE0": -0.71, "HISS": -0.9, "HSE06, relaxed": -0.92}, "from charge +2 to +1": {"r²SCAN": 0.53, "HSE06": 0.61, "DD-PBE0": 0.29, "HISS": 0.39, "HSE06, relaxed": 0.54}}, "notes": ["At charge 0, in r²SCAN and HSE06, the highest filled level lies over the conduction edge or within 0.6 eV of it, so in a larger cell the band may take its electrons.", "At charge 0, the program warns of unconfirmed_state in HSE06, DD-PBE0, HISS and relaxed HSE06.", "At charge 0, the form given is a separate and much higher structure, and not the lowest charge's form with one electron fewer, so no level is taken from it.", "At charge −1, in r²SCAN, the highest filled level lies over the conduction edge or within 0.3 eV of it, so in a larger cell the band may take its electrons."], "note_on_the_runs": "A run of rough relaxations has up to four, with the time of all and the steps of the longest.", "run_times": ["rough r²SCAN relaxations of a search, in our DFT code, 56 runs (145 atoms): 48 to 2,228 s each on 4 vCPUs (AMD EPYC, AMD EPYC 9755, Intel Xeon).", "relaxations with a learned potential, and not DFT (145 atoms): 7 s on one shared H100.", "r²SCAN relaxation and single point, in our DFT code, 5 runs (145 atoms): 116 to 495 s each on 8 vCPUs (AMD EPYC, AMD EPYC 9755, Intel Xeon).", "single points in HSE06, DD-PBE0, HISS, with the search for lower states, in our DFT code (145 atoms): 694 s on 16 vCPUs (AMD EPYC).", "HSE06 relaxation and single point, in our DFT code (145 atoms): 457 s on 16 vCPUs (AMD EPYC).", "r²SCAN force constants by finite differences, in our DFT code, 3 runs (145 atoms): 118 to 300 s each on 8 vCPUs (AMD EPYC, Intel Xeon).", "single points in HSE06, DD-PBE0, HISS, with the search for lower states, in our DFT code, 3 runs (145 atoms): 36 to 133 s each on one H100.", "HSE06 relaxation and single point, in our DFT code, 3 runs (145 atoms): 26 to 66 s each on one H100.", "the molecule O₂ in each method, in our DFT code (2 atoms): 59 s on one H200.", "the molecule H₂ in each method, in our DFT code (2 atoms): 42 s on one H200.", "single points in r²SCAN, HSE06, DD-PBE0, HISS, with the search for lower states, in our DFT code (145 atoms): 125 s on one H100.", "single points in HSE06, with the search for lower states, in our DFT code (145 atoms): 32 s on one H100."]}